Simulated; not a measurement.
{"fragment": "CH3N", "formula": "CH3N", "face": "NiSi(010)", "about": "Part of a network of reactions for the thermal atomic layer deposition of NiSi on itself. The slab was cut from the crystal at rev-vdW-DF2's lattice (a = 5.156, b = 3.364, c = 5.600 Å), and is 6.7 Å thick, with its lowest 40% of atoms held and Ni and Si outermost. In rev-vdW-DF2 its surface energy is 16% above that of the lowest face that was tried, (111), at chemical potentials midway between those of the film's equilibria with its two neighbouring solids. In rev-vdW-DF2's tests of this slab with Cl, CO and an adatom, a finer k-mesh than the energies' moved an energy of adsorption by up to 0.01 eV (0.9%), a wider cell (where the site was the same) by 0.05 eV (3.9%), and more held layers by 0.03 eV (2.3%), where the percentages are of those energies' mean size. Large adsorbates in the wide cell also shift the top atoms sideways, by up to 0.5 Å, which those tests don't cover. ", "method": "Plane-wave PAW DFT. rev-vdW-DF2 made the structures and vibrations, from starts that learned potentials proposed, and r²SCAN+rVV10, optB88-vdW and RPBE are single points on those structures. optB88-vdW is close kin to rev-vdW-DF2, so their agreement shows little, and RPBE has no dispersion, so it binds large fragments too weakly. A star marks what is adsorbed. Each fragment is alone in its cell on a clean face, where a film that grows is crowded and rough. Energies are electronic, with no zero-point energy unless they say so. The slab is Ni40Si40, with its lowest 32 atoms held, in a cell of 1.16 nm² by 22.5 Å, with a dipole correction. Its k-mesh is 2×2 shifted for structures and 3×3 shifted for energies, which are extrapolated from a Gaussian smearing of 0.2 eV. Each energy had a search for lower electronic states. rev-vdW-DF2's also tested for a magnet, and the other methods have spin only where it found one. Free molecules and solids were relaxed in rev-vdW-DF2 too, in cells and meshes of their own, and each method has one cutoff for them and the slab. Atoms count as bonded within 1.22 times the sum of their covalent radii plus 0.1 Å, and hollows of different stacking aren't told apart. Wavenumbers are with the slab held still, so by the reduced mass the stretch of a bond to one of its atoms is too low, by up to about half where that atom is much the lighter.", "search": "The learned potential PET-MAD relaxed 40 starts, which were made by docking it at random sites. It then tried 16 changes to the lowest. Another learned potential relaxed 96 more starts. DFT relaxed 2 of the proposed structures.", "known_errors": ["Against 9 binding energies of H, O and small molecules on Ru, Rh and Ir, derived from measurements, the mean absolute error was 0.33 eV (29% of the mean size) in rev-vdW-DF2, 0.49 (43%) in r²SCAN+rVV10, 0.33 (29%) in optB88-vdW and 0.29 (25%) in RPBE. In rev-vdW-DF2, all of them were too strong. RPBE's error is mostly that of NH₃ and two alkanes, which it binds too weakly or not at all. In rev-vdW-DF2, 7 differences between them of over 0.2 eV (0.61 on average) were 25% off, and 100% had the right sign. So rev-vdW-DF2 missed our pass mark (0.2 eV and 25%, with differences under 50% off and 85% right in sign). Trends between faces are barely tested. No measured case had a halogen, a precursor or a large ligand, or was on Mo or a compound.", "A random 75 early fragments were searched again, about three times as hard and from another seed. In rev-vdW-DF2 that found a state over 0.1 eV lower (3% of a mean formation energy) in 6 of them, by at most 0.8 eV. The larger ones among them had had about 50 to 65 starts on PET-MAD, where later ones have 112."], "first_starts_that_became_something_else_on_PET-MAD": {"HCN* + 2 H*": 1}, "formation_energy_eV": {"reaction": "CH4(g) + NH3(g) → CH3N* + 2 H2(g)", "rev-vdW-DF2": -0.03, "r²SCAN+rVV10": 0.0, "optB88-vdW": -0.1, "RPBE": 0.72, "range": "0.82 eV, 386% of their mean size (0.10 eV without RPBE)", "signs": "differ, but only by RPBE's"}, "in_rev-vdW-DF2": {"bonded": "N to 1 Ni and 2 Si", "bonds_to_the_slab_Å": {"N5–Si(s)": [1.82, 1.84], "N5–Ni(s)": [2.24]}, "own_bonds_Å": {"C1–H2": 1.1, "C1–H3": 1.1, "C1–H4": 1.1, "C1–N5": 1.48}, "bader_charge_e": -1.36, "bader_charges_e": {"C1": 0.31, "H2": 0.02, "H3": 0.01, "H4": 0.02, "N5": -1.72}, "work_function_eV": {"clean": 5.01, "with_it": 4.64}, "d_band_centre_of_the_bonded_atoms_when_clean_eV": -1.77, "largest_move_of_a_slab_atom_Å": 0.25, "wavenumbers_cm-1": "98 171 180 287 383 545 1020 1087 1119 1391 1432 1440 2915 2983 3003", "poses_and_their_eV_above_it_on_the_structures_mesh": [["N to 1 Ni and 2 Si", 0.0], ["N to 2 Ni and 1 Si", 0.51]], "structure_Å": "C1 0.00 0.00 2.43; H2 0.20 1.03 2.76; H3 -0.97 -0.33 2.84; H4 0.79 -0.65 2.83; N5 -0.01 -0.07 0.95; Si(s) 0.48 -1.54 0.01; Si(s) -1.28 0.84 -0.02; Ni(s) 1.97 0.17 -0.06"}, "run_times": ["a search for a fragment's poses with the learned potential PET-MAD (85 atoms): 208 s on 16 vCPUs (AMD EPYC).", "relaxations with a learned potential, and not DFT (85 atoms): 16 s on one shared H100.", "rev-vdW-DF2 relaxation of a slab, 3 runs (80 to 85 atoms): 40 to 79 s each on 16 vCPUs (AMD EPYC, Intel Xeon).", "rev-vdW-DF2 single point on a slab, with a search for lower electronic states, 3 runs (80 to 85 atoms): 25 to 431 s each on 16 vCPUs (AMD EPYC, Intel Xeon).", "r²SCAN+rVV10 single point on a slab, with a search for lower electronic states, 2 runs (80 to 85 atoms): 243 to 251 s each on 16 vCPUs (Intel Xeon).", "optB88-vdW single point on a slab, with a search for lower electronic states, 2 runs (80 to 85 atoms): 48 to 49 s each on 16 vCPUs (AMD EPYC, Intel Xeon).", "RPBE single point on a slab, with a search for lower electronic states, 2 runs (80 to 85 atoms): 28 to 48 s each on 16 vCPUs (AMD EPYC).", "rev-vdW-DF2 force constants of an adsorbate by finite differences in the DFT code (85 atoms): 425 s on 16 vCPUs (AMD EPYC)."]}